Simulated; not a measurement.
{"formula": "Y4Al2O9", "space_group": "P2_1/c", "property": "point defect", "of": {"defect": "interstitial H"}, "method": {"name": "r²SCAN supercell at one k-point, searched from several starting structures in PBEsol, corrected for its size, and set against HSE06's band edges", "program": "VASP 6.6.1, with our DFT code for the band edges and the permittivity, and pydefect 0.10.1 for the correction", "known_error": "Hydrogen's levels were 0.07 eV from measured ones on average in eight semiconductors, though in wide gaps it came out deep where a shallow state is also seen; formation energies were 0.5 eV off for Schottky and Frenkel pairs, nearly all in halides, and a like calculation of neutral oxygen vacancies was 0.8 eV off."}, "notes": ["Charges from +1 to −1 were calculated, in a supercell of 120 atoms whose images lie 11.2 Å apart. There, at one mean-value k-point, away from Γ, VASP relaxed eleven defect structures with PBEsol, and then, with r²SCAN, the best at each charge that the defect held. A relaxation stops, often at its first step in the second functional, once it is predicted to gain under 4 meV more in the first or 8 meV in the second, and that gain is counted. One that runs out of steps may have up to 50 meV left. The size correction (after Kumagai and Oba) uses a static permittivity of 11.9 to 15.7 by axis.", "Only its likeliest places were calculated, so a lower one may have been missed. Only the nearest neighbours are listed, so longer bonds may be left out. HSE06 often makes so wide a gap too narrow, by a few tenths of an eV or, in the widest, by over 2 eV, so levels may lie further from one edge or both than is given, and one just inside the true gap may be missed. The edges' error also passes into the formation energies of charged states, and of those with a shallow or localised carrier.", "The remaining notes are on the crystal's structure and ground state.", "The gap in r²SCAN is typically 20 to 30% too narrow, by our tests."], "caution": "Some of these results are doubtful; see the notes after them.", "values": {"host_band_gap_eV": 6.04, "stable_charges": [1, -1], "further_charges_may_be_stable": true, "transition_levels": [{"charges": "+1/-1", "above_valence_band_eV": 3.86, "below_conduction_band_eV": 2.18}], "formation_energy_with_fermi_level_at_valence_band_top_eV": {"+1": -2.46, "-1": 5.25}, "formation_energy_with_fermi_level_in_mid_gap_eV": 0.55, "growth_for_these_energies": {"favours_the_defect": "most", "chemical_potentials_from_elements_at_0_K_eV": {"H": -0.71}, "in_equilibrium_with": ["H₂ gas at 1000 K and 1 bar"]}}, "structure": {"cell": {"a": 7.373, "b": 10.47, "c": 11.136, "beta": 108.53}, "sites": [["Y", "4e", 0.0232, 0.0956, 0.3064], ["Y", "4e", 0.1624, 0.621, 0.5845], ["Y", "4e", 0.3394, 0.1272, 0.9382], ["Y", "4e", 0.476, 0.6098, 0.2146], ["Al", "4e", 0.217, 0.1798, 0.6277], ["Al", "4e", 0.3459, 0.6777, 0.886], ["O", "4e", 0.0738, 0.2349, 0.4807], ["O", "4e", 0.0777, 0.506, 0.3932], ["O", "4e", 0.2115, 0.0171, 0.653], ["O", "4e", 0.2107, 0.7366, 0.2526], ["O", "4e", 0.2309, 0.2387, 0.2687], ["O", "4e", 0.304, 0.5185, 0.8389], ["O", "4e", 0.3628, 0.731, 0.0378], ["O", "4e", 0.4334, 0.2391, 0.6163], ["O", "4e", 0.436, 0.5074, 0.608]], "relaxed_in": "r²SCAN", "starting_structure": "a measured one from the Crystallography Open Database"}, "ground_state": {"method": "r²SCAN", "program": "our DFT code", "energy_above_hull_meV_per_atom": 20, "magnetic_order": "none"}, "notes_on_the_results": {"notes": ["Aligned by the mean electrostatic potential, HSE06's valence-band top lies 0.78 eV below r²SCAN's, and its conduction-band bottom 0.23 eV above r²SCAN's, whose gap is 5.03 eV with the supercell's settings. Unless it is said below, a deep level stays put while those edges move, so its depth changes by that edge's shift.", "The level (+1/−1) is where those two charges cross, but the charge 0 may be stable between them, since the search for a trapped electron found only one that has at most a quarter of its orbital on any one atom, and whose depth this method can't give. Such a carrier can still be a small polaron that one atom shares with its neighbours. By r²SCAN or r²SCAN+rVV10, with the self-interaction taken out, most that we examined had over two thirds of their orbital on seven atoms. The charge of −1 may not be stable at all, since the state at a charge of 0 may lie lower.", "At a charge of +1, it has 1 O at 1.02 Å. At a charge of −1, it has 2 Al at 1.89 to 1.92 Å and 1 Y at 2.43 Å.", "These further numbers aren't settled. A state at a charge of 0 isn't counted, since a carrier might trap itself more deeply. If it is counted, then by r²SCAN's own states, at +1, 0 and −1, the metastable (+1/0) lies 0.66 eV below the conduction-band bottom. At a charge of 0 the search for a trapped electron found one that is bound by 0.64 eV, but only 22% of it lies on its leading atom. The distortion that traps the electron costs 1.56 eV, so that its light would peak at 3.84 eV.", "H₂ is taken as no richer than at 1000 K and 1 bar, and all else is at 0 K. Steam and hydrogen's other gaseous compounds are counted only as solids at 0 K, so in a crystal that hydrogen reduces easily the true formation energy is higher. With the Fermi level less than 2.46 eV above the valence-band top, or less than 0.78 eV below the conduction-band bottom, its energy is below zero, so it would form until it had pushed the Fermi level back."]}, "run_times": {"this_property": ["Our DFT code, r²SCAN single point (60 atoms, 12 k-points): 19 s on 4 vCPUs (AMD EPYC 9R45).", "Our DFT code, HSE06 single point with band energies (60 atoms, 6 k-points, bands at 1 k-point): 3.1 min on 32 vCPUs (AMD EPYC).", "Our DFT code, r²SCAN single point with band energies (60 atoms, 24 k-points, bands at 4 k-points): 19 s on 16 vCPUs (AMD EPYC).", "Our DFT code, r²SCAN DFPT Γ-point phonons, permittivity and Born charges with their ground state (60 atoms, 12 k-points, further k-points of its own for the field's response): 4.7 min on 16 vCPUs (AMD EPYC).", "pydefect, finite-size charge corrections, 15 runs: 2 to 5 s each on 4 vCPUs, summing to 40 s.", "Its runs, timed or not, include those on the perfect crystal, and any on an element, but not those behind its hull of competing phases."]}}